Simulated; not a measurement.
{"material": "amorphous As₂₅Ge₇Sb₆Te₆₂", "nominal_atomic_percent": {"As": 25.0, "Ge": 7.0, "Sb": 6.0, "Te": 62.0}, "how_its_cells_were_made": "A learned potential (a NEP) cooled 6 melts of about 100 atoms (starting temperature 1200 K) at 0.7 K/ps, under 0.3 GPa, and another, PET-MAD, annealed them. VASP, in r²SCAN+rVV10 without spin, then relaxed each glass's atoms and volume at 0 K. The melts were cooled under a load, which was chosen to bring six trial glasses near their measured densities. So fast a quench leaves more disorder than a real glass has, and the composition may really crystallise or unmix.", "cells": 6, "density": {"method": "The volume that VASP's r²SCAN+rVV10 gave after the learned potential's quench.", "known_error": "It was about 4% under the measured density in 32 chalcogenide glasses and films.", "g_per_cm3": 5.47}, "thermal_conductivity": {"method": "Calculated by the harmonic theory of Allen and Feldman, in r²SCAN+rVV10 without spin, by our plane-wave PAW DFT code. That relaxed each cell's atoms again at its volume, to 0.003 eV/Å, and found its force constants by perturbation theory, at 300 eV and Γ. They were interpolated to 4×4×4 wavevectors, with the long-ranged forces of the Born charges. Those forces are left out in cells 3, 4, 5 and 6, where the filled and empty levels at that k-point, which may be a defect's, lie within 0.5 eV, and the levels there are smeared by 0.05 eV. A mode's diffusivity sums its couplings to the others by the heat flux, and we gave that sum's delta function a Gaussian's standard deviation of 0.28 to 0.3 meV, which is four spacings of the lower half of the modes. The modes have Bose–Einstein statistics, and the structure is frozen at every temperature. Anharmonicity, the long free paths of sound waves, any electrons' heat and a film's interfaces are left out.", "known_error": "It usually reads low, and it failed its check on changes. For about 35 chalcogenide glasses and films at room temperature, it gave a median of about 0.75 of the measured value, and 0.6 to 1.15 for eight in ten. Most bulk selenides read about 0.7, as did Ge₂Sb₂Te₅, the best-measured film, while one laboratory's films and two Te-rich glasses mostly read high. It followed the changes among bulk Ge–Ga–Se glasses, but among like tellurides it did worse than assuming none. Other temperatures are unchecked, and many such glasses soften or crystallise below 600 K.", "numerical_tests": "In tests on about ten chalcogenide cells, another k-point moved the value at 300 K by up to 4%, and the recommended 500 eV by about 1% at most. Leaving out the Born charges' forces lowered it by 2 to 6%. VASP's force constants, with our own sum, gave 7% more in one cell. Twice the atoms moved GeSe₂'s by −1 ± 3%.", "cautions": ["Some of these results are doubtful; see the notes after them."], "at_300_k_w_per_m_k": 0.135, "its_standard_error_over_the_cells": 0.003, "by_cell_at_300_k_w_per_m_k": {"1": 0.137, "2": 0.151, "3": 0.131, "4": 0.129, "5": 0.136, "6": 0.128}, "thermal_diffusivity_at_300_k_mm2_per_s": 0.113, "by_temperature_w_per_m_k": {"100 K": 0.128, "150 K": 0.132, "200 K": 0.134, "250 K": 0.135, "300 K": 0.135, "400 K": 0.136, "500 K": 0.136, "600 K": 0.136}, "notes_on_the_results": {"cautions": ["In cells 2 and 6, some interpolated modes away from Γ are imaginary, and are left out."]}}, "minimum_thermal_conductivity": {"method": "Cahill and Pohl's formula, for comparison, with the speeds of sound from Voigt's averages of VASP's r²SCAN+rVV10 elastic constants. For those a learned potential proposed how the ions follow a strain.", "known_error": "It reads high. For about 35 chalcogenides, the value at 300 K was a median 1.3 times the measured one, and 1.1 to 2.1 for eight in ten. Such cells' Young's moduli average about 14% under the measured ones, so the speeds are probably a little low.", "longitudinal_and_transverse_speeds_km_per_s": [2.21, 1.2], "at_300_k_w_per_m_k": 0.24, "at_high_temperature_w_per_m_k": 0.25}, "thermodynamics": {"method": "Our harmonic sums over the same r²SCAN+rVV10 modes of our DFT code, at constant volume.", "known_error": "They weren't checked against measurements. They leave out anharmonicity, expansion, the glass transition and the configurational entropy.", "heat_capacity_j_per_g_k": {"100 K": 0.18, "150 K": 0.202, "200 K": 0.212, "250 K": 0.217, "300 K": 0.22, "400 K": 0.222, "500 K": 0.224, "600 K": 0.224}, "vibrational_entropy_at_300_k_j_per_k_and_mole_of_atoms": 47.5, "zero_point_energy_mev_per_atom": 20.0}, "vibrations": {"method": "Our sums over the same harmonic r²SCAN+rVV10 modes and Allen–Feldman diffusivities of our DFT code, with the cells pooled. A participation ratio is 1 where all atoms share a mode's energy equally.", "known_error": "They weren't checked against measurements. In four cells of various glasses, VASP's wavenumbers agreed within about 5 cm⁻¹ (root mean square). So small a cell describes the lowest band poorly, and overstates a localised mode's participation ratio.", "columns": ["per cent of the modes", "their mean diffusivity in mm²/s", "per cent of the conductivity at 300 K", "their mean participation ratio at Γ", "per cent of the infrared intensity at Γ, by the Born charges of cells 1 and 2"], "by_wavenumber_per_cm": {"0 to 20": [3.5, 0.452, 14.6, 0.37, 1.2], "20 to 40": [11.8, 0.262, 28.2, 0.46, 6.5], "40 to 60": [15.0, 0.179, 24.4, 0.45, 9.5], "60 to 80": [14.9, 0.128, 17.3, 0.42, 13.3], "80 to 100": [11.1, 0.079, 7.9, 0.35, 14.9], "100 to 120": [6.0, 0.044, 2.4, 0.19, 14.8], "120 to 140": [5.3, 0.03, 1.4, 0.13, 10.9], "140 to 160": [6.0, 0.022, 1.2, 0.11, 7.2], "160 to 180": [6.3, 0.016, 0.9, 0.09, 7.7], "180 to 200": [7.1, 0.015, 0.9, 0.09, 5.8], "200 to 220": [7.0, 0.011, 0.6, 0.08, 4.1], "220 to 240": [4.2, 0.005, 0.2, 0.05, 3.1], "240 to 260": [1.6, 0.003, 0.0, 0.04, 1.0], "260 to 280": [0.2, 0.0, 0.0, 0.03, 0.0]}}, "run_times": ["r²SCAN+rVV10 relaxation, perturbation theory with a field and Allen–Feldman sums in our DFT code, 2 runs (97 to 103 atoms): 1,358 to 3,769 s each on 16 vCPUs (AMD EPYC).", "r²SCAN+rVV10 relaxation, perturbation theory and Allen–Feldman sums in our DFT code, 4 runs (97 to 103 atoms): 1,152 to 4,058 s each on 16 vCPUs (AMD EPYC)."]}